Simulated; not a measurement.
{"material": "amorphous Si₇₂Ba₁₉Mg₉ oxynitride with 59% N", "family": "silicate glasses and oxynitrides", "design": {"base": "Si", "second": "Ba", "second_percent": 19, "third": "Mg", "third_percent": 9, "fourth": null, "fourth_percent": 0, "nitrogen": 59}, "nominal_atomic_percent": {"Ba": 8.16, "Mg": 3.87, "N": 33.66, "O": 23.39, "Si": 30.93}, "method": "One cell of this glass, which learned potentials quenched from the melt and DFT then relaxed. One cell's values scatter about the glass's. Springs kept the hot anions from pairing. So fast a quench leaves more disorder than a real glass has, and the composition may really crystallise or unmix. VASP then calculated the cells in r²SCAN+rVV10 at one k-point, without spin. A cell counts as relaxed if no force is over 0.15 eV/Å. A learned potential proposes how the ions follow a strain or a field, and directions in which it slides are pinned. That can leave one cell's modulus a fifth too high. The moduli are Voigt's averages, an upper bound. Neighbours are counted within 1.32 times the cation's usual distance to its three nearest anions, and their means are over the cations. The mean bond length averages each kind of bond's median. The formation energy is from the elements' crystals and molecules, whose runs had their own cutoff and k-meshes, with no correction. The electrons' responses are plain r²SCAN's. The spectrum is of independent electrons on a finer mesh, with the empty bands raised by HSE06's shift. Tauc's line is fitted where α is 30,000 to 200,000 per cm, and no gap is given where it ends well below the cells' lowest transitions. The index is at 633 nm, from ε∞ in a finite field, with that spectrum's dispersion.", "check_against_measurements": {"summary": "Against measurements on dense films and bulk glasses of oxides and oxynitrides, this method's mean error, and its root-mean-square error in a change, were: density 1% low and 5% (45 cases); Young's modulus 18% low and 21% (29 cases); index 1% high and 3% (34 cases); dielectric constant κ 3% low and 37% (76 cases); Tauc gap 13% low and 23% (31 cases, and 1 with no value). Over amorphous materials of all sorts, they were 1% high and 2% for 50 bond lengths, and 1% high and 13% for 53 coordination numbers. No formation energy or thermal conductivity was compared.", "properties": {"density": {"bar": "met", "least_change_taken_as_resolved": "12%"}, "Young's modulus": {"bar": "missed, with an error in a change of 21% (23% among films), against a bar of 11% and 64% for predicting no change", "least_change_taken_as_resolved": "26%"}, "refractive index": {"bar": "missed, with an error in a change of 4.1% among films, against a bar of 3.5% and 19% for predicting no change", "least_change_taken_as_resolved": "7%"}, "dielectric constant κ": {"bar": "missed, with an error in a change of 37% (45% among films), against a bar of 15% and 90% for predicting no change", "least_change_taken_as_resolved": "45%"}, "Tauc gap": {"bar": "missed, with an error in a change of 23%, against a bar of 9% and 39% for predicting no change", "least_change_taken_as_resolved": "26%"}, "mean bond length": {"bar": "missed, with an error in a change of 2.7% among films, against a bar of 2% and 22% for predicting no change", "least_change_taken_as_resolved": "4%"}, "mean coordination number": {"bar": "missed, with an error in a change of 13% (15% among films), against a bar of 10% and 69% for predicting no change", "least_change_taken_as_resolved": "17%"}}}, "atoms_in_the_cell": {"Ba": 9, "Mg": 4, "N": 34, "O": 24, "Si": 31}, "density_g_per_cm3": 3.466, "youngs_modulus_gpa": 112.584, "mean_coordination": 4.75, "mean_bond_length_angstrom": 2.132, "formation_energy_ev_per_atom": -1.911, "static_dielectric_constant": 9.168, "refractive_index": 1.834, "tauc_gap_ev": 4.468, "bulk_modulus_gpa": 65.841, "shear_modulus_gpa": 46.33, "electronic_dielectric_constant": 3.267, "hse06_gap_between_levels_at_gamma_ev": 3.033, "failures": [], "structure_from_the_learned_potential": {"cubic_cell_side_angstrom": 11.391, "positions_angstrom": {"Ba": [[4.817, 0.759, 0.682], [1.594, 9.973, 10.085], [7.21, 3.494, 7.4], [10.114, 8.248, 3.879], [10.427, 4.359, 4.22], [9.054, 0.149, 9.735], [2.702, 5.721, 3.981], [5.522, 10.875, 4.796], [1.256, 2.681, 11.342]], "Mg": [[10.522, 0.89, 3.749], [8.143, 6.077, 1.681], [0.774, 4.79, 8.41], [3.467, 5.377, 7.309]], "N": [[6.2, 8.543, 6.313], [2.651, 9.952, 3.707], [6.882, 6.94, 9.772], [2.638, 10.388, 1.224], [4.131, 4.115, 11.207], [8.615, 5.963, 3.567], [9.453, 8.635, 9.877], [4.676, 8.328, 8.725], [9.743, 9.109, 1.299], [9.033, 0.49, 1.492], [4.908, 5.258, 8.741], [6.604, 10.471, 2.219], [11.114, 4.383, 10.129], [8.623, 8.169, 7.603], [9.822, 2.414, 8.425], [0.192, 8.595, 7.601], [4.534, 5.692, 1.792], [5.567, 2.956, 1.966], [3.653, 9.649, 6.352], [5.687, 9.657, 11.152], [0.101, 7.206, 11.31], [7.716, 10.956, 6.634], [7.082, 5.711, 6.077], [5.813, 6.515, 4.024], [6.851, 5.027, 0.476], [9.148, 6.386, 11.282], [8.318, 4.399, 9.522], [11.248, 0.057, 8.048], [4.695, 8.548, 2.263], [0.056, 10.897, 2.651], [8.848, 10.897, 4.004], [10.044, 1.316, 5.765], [2.6, 3.729, 8.75], [2.066, 7.691, 2.07]], "O": [[6.997, 3.806, 4.208], [8.375, 3.111, 2.091], [10.831, 2.36, 2.273], [1.719, 7.987, 5.39], [2.988, 3.838, 6.101], [4.94, 2.419, 9.195], [10.086, 9.96, 6.0], [6.775, 7.63, 1.604], [3.281, 1.409, 7.416], [0.802, 2.617, 7.068], [10.583, 6.484, 8.811], [4.103, 6.868, 10.767], [9.642, 2.479, 11.168], [6.993, 9.542, 8.819], [4.905, 11.126, 8.908], [0.267, 5.809, 2.479], [1.993, 5.495, 0.541], [1.747, 6.269, 7.487], [7.077, 1.315, 3.413], [11.114, 11.15, 11.308], [11.144, 6.387, 5.786], [4.397, 6.907, 6.352], [2.911, 0.909, 10.084], [1.173, 10.521, 5.827]], "Si": [[10.162, 8.013, 8.359], [5.421, 9.689, 9.549], [6.941, 2.844, 2.881], [7.509, 9.374, 7.063], [7.281, 5.457, 4.394], [5.428, 7.022, 2.449], [9.679, 3.452, 9.733], [2.357, 9.53, 5.342], [10.622, 5.951, 10.424], [3.586, 5.683, 0.359], [0.823, 7.25, 6.586], [3.088, 8.979, 2.191], [3.951, 1.097, 8.884], [5.994, 6.899, 5.715], [7.905, 8.15, 9.214], [5.152, 6.771, 9.479], [10.368, 10.69, 1.286], [0.007, 10.229, 6.93], [9.917, 8.026, 0.082], [1.018, 6.65, 1.32], [2.435, 2.842, 7.266], [9.487, 2.156, 1.375], [1.649, 10.696, 2.538], [9.067, 11.253, 5.633], [7.894, 11.376, 2.732], [7.712, 5.55, 10.549], [4.567, 8.479, 7.008], [5.467, 4.311, 1.016], [4.153, 3.918, 9.489], [6.059, 9.184, 1.335], [10.816, 1.586, 7.328]]}}, "structure_relaxed_by_dft": {"cubic_cell_side_angstrom": 11.365, "positions_angstrom": {"Ba": [[4.828, 0.77, 0.64], [1.603, 9.859, 10.06], [7.198, 3.471, 7.377], [10.15, 8.213, 3.905], [10.42, 4.338, 4.235], [9.026, 0.152, 9.711], [2.702, 5.739, 4.002], [5.462, 10.794, 4.688], [1.215, 2.55, 11.283]], "Mg": [[10.503, 0.893, 3.758], [8.162, 6.059, 1.699], [0.784, 4.812, 8.396], [3.475, 5.356, 7.303]], "N": [[6.165, 8.531, 6.288], [2.651, 9.946, 3.697], [6.861, 6.935, 9.777], [2.672, 10.394, 1.21], [4.119, 4.083, 11.194], [8.634, 5.96, 3.586], [9.427, 8.617, 9.855], [4.646, 8.288, 8.695], [9.736, 9.099, 1.305], [9.023, 0.498, 1.475], [4.923, 5.222, 8.728], [6.593, 10.475, 2.168], [11.095, 4.367, 10.104], [8.59, 8.156, 7.575], [9.778, 2.42, 8.397], [0.19, 8.588, 7.584], [4.518, 5.68, 1.79], [5.553, 2.947, 2.001], [3.614, 9.637, 6.35], [5.645, 9.637, 11.117], [0.11, 7.2, 11.275], [7.659, 10.957, 6.611], [7.078, 5.711, 6.089], [5.829, 6.504, 4.013], [6.846, 5.005, 0.512], [9.133, 6.372, 11.27], [8.281, 4.389, 9.518], [11.223, 0.079, 8.036], [4.709, 8.535, 2.28], [0.074, 10.913, 2.629], [8.841, 10.838, 3.984], [9.998, 1.317, 5.749], [2.598, 3.717, 8.717], [2.076, 7.698, 2.029]], "O": [[7.014, 3.796, 4.236], [8.36, 3.107, 2.098], [10.825, 2.373, 2.27], [1.695, 7.976, 5.369], [2.957, 3.846, 6.062], [4.925, 2.386, 9.183], [10.024, 9.947, 6.019], [6.777, 7.61, 1.58], [3.275, 1.418, 7.364], [0.78, 2.628, 7.036], [10.554, 6.468, 8.79], [4.064, 6.83, 10.733], [9.624, 2.479, 11.143], [6.953, 9.52, 8.788], [4.882, 11.087, 8.859], [0.245, 5.861, 2.503], [1.963, 5.456, 0.565], [1.795, 6.309, 7.531], [7.083, 1.3, 3.432], [11.107, 11.127, 11.261], [11.161, 6.317, 5.83], [4.372, 6.879, 6.317], [2.877, 0.869, 10.031], [1.129, 10.512, 5.781]], "Si": [[10.128, 7.995, 8.33], [5.385, 9.649, 9.512], [6.937, 2.832, 2.908], [7.479, 9.364, 7.025], [7.299, 5.451, 4.41], [5.43, 6.998, 2.44], [9.654, 3.455, 9.711], [2.328, 9.525, 5.327], [10.603, 5.931, 10.409], [3.557, 5.649, 0.369], [0.844, 7.242, 6.606], [3.105, 8.969, 2.169], [3.923, 1.077, 8.836], [5.984, 6.887, 5.701], [7.879, 8.134, 9.189], [5.137, 6.741, 9.461], [10.361, 10.679, 1.273], [11.356, 10.225, 6.916], [9.899, 8.015, 0.084], [1.014, 6.649, 1.313], [2.411, 2.845, 7.234], [9.474, 2.161, 1.378], [1.66, 10.677, 2.515], [9.015, 11.235, 5.611], [7.894, 11.345, 2.718], [7.684, 5.542, 10.551], [4.534, 8.456, 6.982], [5.45, 4.296, 1.035], [4.146, 3.892, 9.475], [6.057, 9.162, 1.317], [10.774, 1.594, 7.301]]}}, "run_times": ["melt and quench on the learned potential PET-MAD-S 1.6 (with VASP's single points, to correct its pressure), 6 runs (100 to 103 atoms): 3,896 to 6,998 s each on 4 vCPUs (AMD EPYC, Intel Xeon).", "r²SCAN+rVV10 relaxation in VASP, 6 runs (100 to 103 atoms): 322 to 910 s each on 16 vCPUs (AMD EPYC, Intel Xeon).", "r²SCAN response to a field in VASP, 4 runs (100 to 103 atoms): 1,116 to 1,883 s each on 16 vCPUs (AMD EPYC).", "r²SCAN+rVV10 force constants in VASP, 4 runs (100 to 103 atoms): 482 to 698 s each on 16 vCPUs (AMD EPYC, Intel Xeon).", "r²SCAN+rVV10 elastic constants in VASP, 6 runs (100 to 103 atoms): 784 to 1,155 s each on 16 vCPUs (AMD EPYC, Intel Xeon).", "HSE06 levels in VASP, 4 runs (100 to 103 atoms): 154 to 244 s each on 16 vCPUs (AMD EPYC).", "r²SCAN optical spectrum in VASP, 4 runs (100 to 103 atoms): 554 to 765 s each on 16 vCPUs (AMD EPYC, Intel Xeon).", "r²SCAN response to a field in VASP (again, by damped steps, as the Born charges had missed their sum rule) (102 atoms): 2,463 s on 16 vCPUs (AMD EPYC)."]}